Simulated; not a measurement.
{"formula": "BaS", "space_group": "Fm-3m", "property": "the band gap in the modified Becke–Johnson potential, a semilocal stand-in for a hybrid", "method": {"name": "the mBJ potential, starting from the crystal as relaxed in r²SCAN+rVV10", "program": "VASP 6.6.1", "run_in": "mBJ", "in_general": "Tran and Blaha's potential (2009) is made for gaps. It is self-consistent on the ground state's structure and magnetic order, without spin–orbit coupling. In our tests against measured gaps, it erred by 0.2 eV without bias for 29 common s–p semiconductors, where r²SCAN was 0.55 too low. mBJ averaged 0.7 too low for wide-gap insulators, 0.4 for empty d shells and 1.3 for copper(I). Open d shells can be far off. VASP gives the potential and its levels, and our own scripts find the band edges.", "caveats": ["The authors of mBJ fitted its two parameters to the measured band gaps of 23 solids, and this crystal may have been among them."]}, "values": {"band_gap_in_mBJ_in_eV": 3.27, "excess_of_the_least_direct_gap_over_the_band_gap_in_mBJ_in_eV": 0.08}, "structure": {"cell": {"a": 6.392}, "sites": [["Ba", "4a", 0, 0, 0], ["S", "4b", 0.5, 0.5, 0.5]], "relaxed_in": "r²SCAN+rVV10", "starting_structure": "a measured one from the Crystallography Open Database"}, "notes_on_the_results": {"notes": ["Band gap in mBJ, by VASP, on the structure that r²SCAN+rVV10 gave: 3.27 eV, indirect, from Γ to X. The least direct gap is 3.34 eV, at X.", "The potential's strength c, which follows from the cell's mean of |∇ρ|/ρ, is 1.26. Becke and Johnson's own potential has c = 1.", "Band gap in r²SCAN+rVV10 itself, by our DFT code in the ground state: 2.50 eV, indirect, from Γ to X."]}, "run_times": {"this_calculation": ["VASP, mBJ ground state and band-edge search (2 atoms, 5×5×5 k-mesh): 28 s on 16 vCPUs (AMD EPYC)."]}}